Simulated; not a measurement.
{"material": "amorphous Hf₅₄Zr₄₆ oxynitride with 50% N", "nominal_atomic_percent": {"Hf": 20.77, "N": 30.77, "O": 30.77, "Zr": 17.69}, "how_its_cells_were_made": "The learned potential PET-MAD-S 1.6 cooled 6 melts of about 100 atoms (starting temperature 4400 to 4500 K) at 97 to 290 K/ps, with its pressure corrected to DFT's, to 45% of their starting temperature, and then to 300 K in a few ps. VASP, in r²SCAN+rVV10 without spin, then relaxed each glass's atoms and volume at 0 K. Springs kept the hot anions from pairing. So fast a quench leaves more disorder than a real glass has, and the composition may really crystallise or unmix.", "cell": "Number 5 of 6. One cell's values scatter about the glass's.", "atoms_in_the_cell": {"Hf": 20, "N": 30, "O": 31, "Zr": 18}, "structure": {"method": "A learned potential's quench, last relaxed in r²SCAN+rVV10 by our DFT code.", "cubic_cell_side_angstrom": 10.873, "positions_angstrom": {"Hf": [[0.56, 2.87, 3.13], [4.82, 10.61, 10.12], [6.59, 1.02, 3.96], [6.71, 9.75, 6.97], [3.88, 2.9, 4.61], [3.87, 0.29, 2.24], [1.91, 10.1, 7.65], [1.36, 2.09, 6.19], [0.24, 7.66, 5.44], [0.76, 10.44, 3.83], [0.17, 5.45, 1.18], [2.51, 5.7, 3.27], [8.38, 5.58, 3.24], [0.64, 0.53, 0.75], [4.89, 7.27, 7.7], [10.72, 2.15, 8.95], [10.4, 8.43, 1.6], [2.03, 7.14, 9.04], [8.34, 6.65, 6.66], [1.97, 4.92, 6.64]], "N": [[5.24, 10.25, 3.6], [7.75, 10.48, 5.28], [5.77, 6.12, 9.34], [6.05, 2.81, 8.06], [4.34, 1.34, 0.39], [8.89, 7.04, 8.69], [1.14, 6.97, 2.17], [1.92, 1.36, 2.15], [4.86, 2.12, 2.96], [6.92, 7.21, 3.55], [4.12, 6.98, 2.56], [9.92, 4.28, 2.61], [3.24, 5.86, 7.97], [9.35, 6.6, 4.86], [6.7, 7.79, 6.32], [4.43, 4.05, 10.84], [9.0, 8.97, 10.73], [3.36, 3.2, 7.02], [4.4, 9.53, 0.93], [0.53, 3.67, 7.63], [10.22, 10.45, 2.04], [0.02, 1.35, 4.74], [1.37, 1.96, 10.25], [1.83, 3.6, 4.72], [3.17, 7.05, 10.69], [1.79, 4.26, 1.87], [10.38, 8.8, 3.83], [2.56, 9.71, 3.12], [0.38, 0.73, 7.54], [1.58, 9.42, 5.71]], "O": [[5.94, 0.33, 8.32], [3.29, 8.54, 8.15], [6.42, 7.29, 0.83], [6.77, 0.06, 10.63], [1.14, 9.35, 0.52], [8.6, 4.76, 7.35], [10.31, 2.0, 1.62], [8.75, 2.19, 7.66], [1.7, 6.29, 5.02], [6.03, 8.73, 8.83], [0.79, 8.88, 8.75], [8.41, 10.49, 7.99], [7.5, 1.53, 2.14], [7.68, 9.5, 2.5], [9.55, 8.49, 6.59], [7.17, 4.3, 1.92], [3.01, 1.02, 5.56], [5.67, 5.29, 6.79], [4.18, 7.53, 5.61], [5.61, 2.11, 5.49], [9.87, 4.01, 10.34], [7.21, 4.87, 4.84], [4.23, 4.81, 4.22], [9.42, 1.07, 10.26], [0.59, 6.41, 7.4], [9.33, 6.67, 1.64], [3.36, 0.33, 8.6], [8.11, 2.2, 5.11], [7.27, 2.78, 10.61], [4.85, 10.24, 6.35], [0.5, 6.18, 10.13]], "Zr": [[7.23, 3.52, 6.47], [10.21, 5.24, 8.66], [7.45, 1.44, 9.1], [7.23, 7.5, 9.92], [2.71, 2.81, 0.57], [8.34, 8.64, 4.35], [9.67, 9.02, 8.77], [3.63, 9.38, 4.94], [2.7, 8.29, 1.43], [9.26, 0.85, 6.11], [8.44, 10.68, 1.0], [5.76, 2.8, 1.14], [4.76, 6.06, 0.42], [5.8, 8.54, 2.35], [4.73, 4.35, 8.53], [5.6, 6.26, 4.78], [8.81, 3.15, 1.11], [4.52, 1.41, 7.21]]}}, "density": {"method": "The volume that VASP's r²SCAN+rVV10 gave after the learned potential's quench.", "known_error": "It was 4% from the measured density (root mean square) in 45 oxide glasses and dense films.", "g_per_cm3": 7.92}, "thermal_conductivity": {"method": "Calculated by the harmonic theory of Allen and Feldman, in r²SCAN+rVV10 without spin, by our plane-wave PAW DFT code. That relaxed the cell's atoms again at its volume, to 0.003 eV/Å, and found its force constants by perturbation theory, at 500 eV and Γ. They were interpolated to 4×4×4 wavevectors, with the long-ranged forces of the Born charges. A mode's diffusivity sums its couplings to the others by the heat flux, and we gave that sum's delta function a Gaussian's standard deviation of 1.1 meV, which is four spacings of the lower half of the modes. The modes have Bose–Einstein statistics, and the structure is frozen at every temperature. Anharmonicity, the long free paths of sound waves, any electrons' heat and a film's interfaces are left out.", "known_error": "It usually reads low, and it failed its check on films. For about 55 bulk oxide glasses at room temperature, it gave a median 0.8 of the measured value, and 0.65 to 1.1 for eight in ten. About a quarter of those were measured as diffusivities, which we multiplied by our own heat capacities. For 19 oxide and nitride films the median was 0.8 too, but that range was 0.5 to 1.6, and it predicted the changes between one laboratory's films no better than assuming none. In–Zn and In–Ga–Zn oxides read 0.45 to 0.75, and no oxide of Hf or Zr could be checked. Other temperatures are nearly unchecked, and the cold values can be much lower still, as Si₃N₄'s was at 100 K.", "at_300_k_w_per_m_k": 0.869, "along_x_y_and_z_at_300_k_w_per_m_k": [0.855, 0.942, 0.811], "by_temperature_w_per_m_k": {"100 K": 0.426, "150 K": 0.59, "200 K": 0.715, "250 K": 0.805, "300 K": 0.869, "400 K": 0.95, "500 K": 0.995, "600 K": 1.02}}, "dielectric_response": {"method": "Perturbation theory in r²SCAN+rVV10 by our DFT code, on a shifted 2×2×2 mesh, with the ions' part from the harmonic modes at Γ. One soft mode can dominate that part in a cell.", "known_error": "These weren't themselves checked against measurements. In 356 oxide cells both constants were a median 2% above those of a method in VASP, whose static constant erred by about 25% against measured oxides. That one was 1.6 to 1.8 times too high for five of nine films with much La or Zr, and only 0.4 to 0.6 of the four highest measured constants, those of Nb₂O₅, SrTa₂O₆, LaLuO₃ and a bismuth borate.", "electronic_dielectric_constant": 6.28, "static_dielectric_constant": 29.5, "mean_born_charges_e": {"Hf": 4.87, "N": -3.44, "O": -2.82, "Zr": 5.17}}, "notes_on_the_results": {"remarks": ["1 of the 6 melts showed Bragg peaks at first, and ended amorphous only when cooled again, faster."]}, "run_times": ["r²SCAN+rVV10 relaxation, perturbation theory with a field and Allen–Feldman sums in our DFT code (99 atoms): 933 s on 16 vCPUs (AMD EPYC)."]}